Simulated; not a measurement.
{"formula": "C6H13Cl2NO5", "space_group": "P2_1", "property": "band gap", "method": {"name": "HSE06, without phonons or spin–orbit coupling, but for the values that name the coupling", "program": "dft", "known_error": "In our tests on crystals of molecules or rare-gas atoms, HSE06's gap was 2 to 4.6 eV narrower than our G₀W₀'s and 3.8 narrower than one measured band gap, though 0.3 above one edge of absorption."}, "notes": ["HSE06's band edges were sought on its k-mesh, at points where the ground state's bands lie at or near their edges, and where its own levels pointed to a narrower gap. So a place that symmetry doesn't fix is usually taken from those bands, and is only rough.", "Coordinates of k are in the reciprocal axes of the conventional cell."], "values": {"band_gap_eV": 6.2, "gap_type": "indirect", "valence_top_at": "near k = (0.5, 0.33, 0)", "conduction_bottom_at": "zone-boundary point k = (0.5, 0, 0)", "least_direct_gap_eV": 6.24, "least_direct_gap_at": "near k = (0.42, 0.04, −0.06)", "band_gap_with_spin_orbit_eV": 6.2}, "structure": {"cell": {"a": 8.519, "b": 6.073, "c": 9.594, "beta": 96.62}, "sites": [["C", "2a", 0.0879, 0, 0.3563], ["C", "2a", 0.193, 0.3649, 0.2833], ["C", "2a", 0.2273, 0.1599, 0.3742], ["C", "2a", 0.3002, 0.6917, 0.9305], ["C", "2a", 0.331, 0.8536, 0.8129], ["C", "2a", 0.3778, 0.0474, 0.3378], ["H", "2a", 0.0524, 0.9764, 0.244], ["H", "2a", 0.0788, 0.4351, 0.3011], ["H", "2a", 0.1057, 0.6786, 0.634], ["H", "2a", 0.1242, 0.8404, 0.4014], ["H", "2a", 0.1695, 0.3414, 0.5474], ["H", "2a", 0.1858, 0.3162, 0.1729], ["H", "2a", 0.2537, 0.0935, 0.5914], ["H", "2a", 0.3651, 0.3038, 0.544], ["H", "2a", 0.3557, 0.9789, 0.2316], ["H", "2a", 0.4017, 0.5, 0.2636], ["H", "2a", 0.3726, 0.7468, 0.4096], ["H", "2a", 0.3955, 0.694, 1.016], ["H", "2a", 0.4721, 0.1692, 0.3395], ["O", "2a", 0.0409, 0.5723, 0.5739], ["O", "2a", 0.2294, 0.8694, 0.7076], ["O", "2a", 0.3091, 0.5299, 0.3141], ["O", "2a", 0.4306, 0.8829, 0.4373], ["O", "2a", 0.4578, 0.9569, 0.8356], ["N", "2a", 0.255, 0.2292, 0.5248], ["Cl", "2a", 0.122, 0.765, 0.9997], ["Cl", "2a", 0.2915, 0.4156, 0.8651]], "relaxed_in": "r²SCAN+rVV10", "starting_structure": "a measured one from the Crystallography Open Database"}, "ground_state": {"method": "r²SCAN+rVV10", "program": "dft", "energy_above_hull_meV_per_atom": 214, "band_gap_eV": 4.93, "magnetic_order": "none"}, "notes_on_the_results": {"notes": ["Spin–orbit coupling doesn't change the gap in r²SCAN on this structure, and so is taken not to change HSE06's.", "The remaining notes are on the crystal's structure and ground state.", "Its volume ends 5% smaller than in the measured structure from which it began. The calculation leaves out thermal and zero-point expansion."]}, "run_times": {"this_property": ["HSE06 single point with band energies (54 atoms, 12 k-points, bands at 9 k-points): 67 s on 16 vCPUs (Intel Xeon).", "r²SCAN single point, 2 runs (54 atoms): 11 s (80 k-points) and 21 s (24 k-points) on 16 vCPUs.", "r²SCAN single point with band energies, 2 runs (54 atoms, 24 k-points): 36 s (bands at 49 k-points) and 42 s (bands at 73 k-points) on 16 vCPUs (Intel Xeon).", "r²SCAN+SOC single point with band energies (54 atoms, 24 k-points, with a search for the band edges over many further k-points): 3.9 min on 16 vCPUs (Intel Xeon).", "Together these used 1.8 vCPU-hours.", "Of these, the runs added for a study of the band edges with spin–orbit coupling (methods run: r²SCAN, r²SCAN+SOC) used 91 vCPU-minutes.", "A calculation may also rest on runs that weren't added for it."]}}